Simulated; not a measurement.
{"formula": "SrNiCu3", "space_group": "Cmcm", "property": "plasma frequency and Fermi velocity", "method": {"name": "r²SCAN", "program": "The DFT code and BoltzTraP2 26.3.1", "known_error": "In our tests on 28 metals, its plasma frequencies missed the measured ones by 13% in the median and were mostly too high, most of all in the magnets Fe and FeSn, at 1.7 and 2.6 times the measured."}, "notes": ["BoltzTraP2 interpolated the bands from 1410 irreducible k-points. The sums over the Fermi surface are at 300 K, without spin–orbit coupling. The plasma frequency is Drude's, unscreened. All electrons are taken to have one mean free path λ, which isn't calculated. Correlations that make electrons heavier are left out."], "structure": {"cell": {"a": 5.848, "b": 11.502, "c": 4.774}, "sites": [["Sr", "4c", 0, 0.3973, 0.25], ["Ni", "4a", 0, 0, 0], ["Cu", "4c", 0, 0.8091, 0.25], ["Cu", "8g", 0.204, 0.1559, 0.25]], "relaxed_in": "r²SCAN", "starting_structure": "a calculated one from the Alexandria database"}, "values": {"plasma_frequency_eV": 3.51, "rms_fermi_velocity_1e5_m_per_s": 4.22, "resistivity_times_mean_free_path_1e-16_ohm_m2": 18.0, "lowest_plasma_frequency_eV": 3.24, "highest_plasma_frequency_eV": 3.99, "resistivity_times_mean_free_path_along_best_axis_1e-16_ohm_m2": 13.9, "resistivity_times_mean_free_path_along_worst_axis_1e-16_ohm_m2": 21.9}, "ground_state": {"method": "r²SCAN", "program": "dft", "energy_above_hull_meV_per_atom": 97, "magnetic_order": "none"}, "notes_on_the_results": {"notes": ["The plasma frequency is 3.99 eV along c, 3.25 along b and 3.24 along a, with a root mean square of 3.51. On their own k-mesh, these sums have 0.42 states per eV and atom at the Fermi level.", "The resistivity times λ is 13.9 × 10⁻¹⁶ Ω m² along c, 20.3 along b and 21.9 along a, with a harmonic mean of 18.0."]}, "run_times": {"this_property": ["r²SCAN single point with band energies, 8 runs (10 atoms, 288 k-points): from 7 s (bands at 92 k-points) to 33 s (bands at 320 k-points) on 16 vCPUs, summing to 2.2 min.", "BoltzTraP2, band interpolation and Boltzmann transport, 4 runs (10 atoms, 7 bands): from 3 s (92 irreducible k-points) to 12 s (1,410 irreducible k-points) on 4 vCPUs (Intel Xeon), summing to 24 s.", "Together these used 37 vCPU-minutes."]}}